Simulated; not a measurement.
{"formula": "CeNiGe", "space_group": "P6_3/mmc", "property": "band gap", "method": {"name": "HSE06, without phonons or spin–orbit coupling", "program": "dft", "known_error": "In our tests HSE06 closed several narrow gaps, of up to 0.3 eV, and an optical one of 0.75 eV. A zero can also be false where the real crystal has a lower symmetry."}, "notes": ["The remaining notes are on the crystal's structure and ground state.", "r²SCAN leaves the 4f electron of trivalent Ce at the Fermi level, which can make an insulator a metal. A partly filled 4f shell has several states in r²SCAN, and a calculation can end in one that is up to 0.1 eV per atom above the lowest.", "r²SCAN can choose the wrong magnetic order, or give one to a crystal that really has none."], "caution": "Some of these results are doubtful; see the notes after them.", "structure": {"cell": {"a": 4.17, "c": 7.67}, "sites": [["Ce", "2a", 0, 0, 0], ["Ni", "2c", "1/3", "2/3", 0.25], ["Ge", "2d", "1/3", "2/3", 0.75]], "relaxed_in": "r²SCAN", "starting_structure": "a measured one from the Crystallography Open Database"}, "values": {"band_gap_eV": 0.0, "sizes_of_the_largest_moments_within_atomic_spheres_μB": {"Ce": 1.03, "Ni": 0.4, "Ge": 0.11}}, "ground_state": {"method": "r²SCAN", "program": "dft", "energy_above_hull_meV_per_atom": 0, "band_gap_eV": 0.09, "magnetic_order": "antiferromagnetic"}, "notes_on_the_results": {"notes": ["HSE06's state is the lower of two that were found with the d or f orbitals filled differently, by 10 meV per atom.", "HSE06's run for the gap ends with other moments than the ground state's: the net moment per formula unit goes from 0.00 to 0.78 μB and the moment on one Ni goes from 0.00 to 0.40 μB.", "The remaining notes are on the crystal's structure and ground state.", "The crystal's relaxation began in space group Pnma with 12 atoms in the primitive cell, and ended within 0.03 Å of the higher symmetry of space group P6_3/mmc."]}, "run_times": {"this_property": ["HSE06 single point with band energies, 2 runs (12 atoms, 45 k-points, bands at 12 k-points, spin-polarised): 21 to 35 min each on 16 vCPUs (AMD EPYC).", "PBEsol+U single point, 2 runs (12 atoms, 12 k-points, spin-polarised): 37 s to 3.9 min each on 4 vCPUs (AMD EPYC).", "PBEsol+U search for the lowest filling of the orbitals (12 atoms, 12 k-points, spin-polarised, light settings): 81 s on 4 vCPUs (AMD EPYC).", "Together these used 15 vCPU-hours."]}}